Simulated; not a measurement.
{"formula": "Ca3Cu4Si4", "space_group": "Immm", "property": "surface energy and work function", "of": {"face": "(0 1 0)", "termination": "Ca3Cu4Si4, with Ca3Cu4Si4 at 2.07 Å beneath it as cut"}, "method": {"name": "r²SCAN on a slab", "program": "dft", "known_error": "In our r²SCAN tests, work functions were 0.2 eV too low on average and up to 0.7 (37 faces of 16 crystals), and five elements' mean surface energies within 21% of measurement; compounds' are untested."}, "notes": ["The surface stress is rough: in our test on one face of a metal, it went from 0.8 to 1.9 N/m with the mesh and the thickness.", "The cut breaks 20.8 Ca–Si (3.12 to 3.14 Å), 16.6 Ca–Cu (3.09 to 3.16 Å), 4.2 Cu–Cu (2.91 Å) and 4.2 Cu–Si (2.40 Å) bonds per nm², for the two new faces together.", "The slab is bare and stoichiometric. A learned potential (PET-OMat) chose its cut and starting positions, from which r²SCAN relaxed it. A reconstruction may have been missed, and no other thickness was tried."], "structure": {"cell": {"a": 4.094, "b": 4.136, "c": 23.497}, "sites": [["Ca", "2a", 0, 0, 0], ["Ca", "4j", 0.5, 0, 0.1498], ["Cu", "4i", 0, 0, 0.2495], ["Cu", "4j", 0.5, 0, 0.4021], ["Si", "4i", 0, 0, 0.45], ["Si", "4j", 0.5, 0, 0.3026]], "relaxed_in": "r²SCAN", "starting_structure": "a calculated one from the Alexandria database", "slab": {"atoms": 55, "thickness_A": 10.3, "surface_cell": {"a": 4.09, "b": 23.5, "gamma": 90.0}}}, "values": {"surface_energy_J_per_m2": 1.24, "work_function_eV": 3.92, "tensile_surface_stress_averaged_over_directions_N_per_m": 0.5, "outer_atoms_move_out_from_slab_middle_A": {"Ca": -0.1, "Cu": {"least": -0.27, "greatest": 0.07}, "Si": 0.07}}, "ground_state": {"method": "r²SCAN", "program": "dft", "energy_above_hull_meV_per_atom": 6, "magnetic_order": "none"}, "run_times": {"this_property": ["The learned potential PET-OMat, first guess at the structure, which DFT may not use (11 atoms): 7 s on 4 vCPUs (Intel Xeon).", "The learned potential PET-OMat, screening and relaxations of candidate slabs, 3 runs (at most 112 atoms): from 30 s (1 face) to 5.2 min (15 faces) on 16 vCPUs (AMD EPYC), summing to 6.3 min.", "r²SCAN relaxation in a fixed cell, 3 runs (cell with vacuum): from 48 s (55 atoms, 18 k-points, 6 steps) to 77 s (55 atoms, 18 k-points, 5 steps) on 16 vCPUs, summing to 3.1 min.", "r²SCAN single point (44 atoms, 50 k-points, cell with vacuum): 5 s on one H100 GPU.", "r²SCAN single point, 2 runs (11 atoms): 4.4 min (1,344 k-points) and 4.8 min (1,250 k-points) on 4 vCPUs (Intel Xeon).", "r²SCAN single point, 3 runs: from 60 s (55 atoms, 42 k-points, cell with vacuum) to 2.4 min (11 atoms, 1,344 k-points) on 16 vCPUs, summing to 4.4 min.", "Together these used 4.3 vCPU-hours and 5 s of an H100.", "These runs were for 3 cuts of its faces together."]}}